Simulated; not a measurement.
{"material": "RhIn on CdTe(110)", "family": "metallic compounds on III–V and II–VI semiconductors", "design": {"semiconductor": "CdTe", "face": "(110)", "contact": "RhIn"}, "name": "RhIn on CdTe(110)", "semiconductor": "CdTe", "semiconductor_face": "(110)", "contact": "RhIn", "contact_structure": "relaxed from COD 1539275", "contact_space_group": "Pm-3m", "spin": "none, so any magnetic order is left out", "terminating_element": null, "segregated_element": null, "method": "Periodic cells of alternating semiconductor and contact, each with two interfaces and its own orientation of the contact, which takes the strain. The learned potential PET-MAD chose each cell's endings and arrangement. Our DFT code then relaxed all but the semiconductor's middle in r²SCAN (PAW, 480 eV). A barrier joins r²SCAN's Fermi level to the bulk's HSE06 band edges through the electrostatic potential in that middle, with spin–orbit coupling in the valence edge. It and the interface energy are means of the cell's two interfaces. The interface energy is against the bulk semiconductor and the strained contact, whose strain energy is the learned potential's, at the chemical potentials given, which are in the middle of any range that is left free, and against the pure element for any added atoms. That with no reservoir has each cell at the potentials that favour it least, of those that the two crystals allow. A relaxation has settled once its forces are under 0.12 eV/Å and the next step promises under 0.03 eV, or once they are under 0.35 eV/Å and two steps have gained under 0.03 eV.", "check_against_measurements": {"summary": "This method failed its comparison with measurements on such contacts. Against 47 published barriers of cleanly laid contacts on III–V crystals, nearly all pure metals and two on an antimony-covered face, it was 0.30 eV off (root mean square), and 0.19 eV too low on average. The difference between two contacts on one crystal was 0.22 eV off, which is worse than the 0.17 eV of predicting none, though the difference between two semiconductors under one metal did beat that. These compounds, the ordered alloys and interface energies are unchecked. So these values are this method's, and aren't known to be a real contact's.", "properties": {}}, "notes": ["every interface is clean and at 0 K; the search lets the outer 3 to 4 Å of each crystal mix, which for a reactive metal can take up most or all of the contact, as that may be only 11 Å thick", "the search is short and can miss the lowest arrangement, and the barriers have no image lowering or band bending", "the k-mesh is shifted to leave out the zone's centre, so states at a band's very edge aren't sampled; a negative barrier means that the Fermi level lies in the band, and its size is rough", "VASP supplied the band edges' small steps from the k-mesh to the true extrema, and the spin–orbit shift", "the comparison with measurements above has no II–VI crystal; in a separate one, electron barriers on ZnS, ZnTe and CdTe were nearly 0.4 eV too low"], "caution": "Some of these results are doubtful; see the notes after them.", "electron_barrier_eV": 0.02, "hole_barrier_eV": 1.23, "hse06_band_gap_eV": 1.24, "interface_energy_J_per_m2": 0.76, "interface_energy_with_no_reservoir_J_per_m2": 1.06, "values_are": "means over the cells", "cells_without_a_result": 0, "barrier_standard_error_eV": 0.08, "barrier_standard_error_is": "from the 0.14 eV by which such a contact's cells usually scatter", "chemical_potentials_against_the_elements_eV": {"Cd": -0.57, "Te": -0.57, "Rh": -0.52, "In": -0.52}, "cells": [{"contact_face": "(100)", "contact_strains_percent": [2.4, -3.5], "area_angstrom2": 60.9, "formula": "Cd24In32Rh24Te26", "electron_barrier_eV": -0.05, "hole_barrier_eV": 1.3, "interface_energy_J_per_m2": 0.81, "k_mesh": [4, 4, 1], "largest_force_eV_per_angstrom": 0.057, "relaxation_settled": true, "thickest_mixed_layer_angstrom": 0.0, "contact_atoms": 56, "contact_atoms_over_3.6_angstrom_from_the_semiconductors": 46, "structure_from_the_learned_potential": {"lattice_angstrom": [[0.0, 6.561, 0.0], [-9.278, 0.0, 0.0], [-4.545, -3.286, 46.357]], "species": ["In", "In", "In", "In", "In", "In", "Rh", "Rh", "Rh", "Rh", "Rh", "Rh", "In", "In", "In", "In", "In", "In", "Cd", "In", "Te", "Te", "Cd", "Te", "Cd", "Te", "Te", "Te", "Cd", "Cd", "Te", "Te", "Cd", "Cd", "Te", "Te", "Cd", "Cd", "Te", "Te", "Cd", "Cd", "Te", "Te", "Cd", "Cd", "Te", "Te", "Cd", "Cd", "Te", "Te", "Cd", "Cd", "Te", "Te", "Cd", "Cd", "Cd", "Cd", "Te", "Te", "Te", "Te", "Cd", "Cd", "Te", "Te", "In", "Cd", "In", "In", "In", "In", "In", "In", "Rh", "Rh", "Rh", "Rh", "Rh", "Rh", "In", "In", "In", "In", "In", "In", "Rh", "Rh", "Rh", "Rh", "Rh", "Rh", "In", "In", "In", "In", "In", "In", "Rh", "Rh", "Rh", "Rh", "Rh", "Rh"], "cartesian_positions_angstrom": [[-8.529, 2.154, -19.96], [-2.355, 5.432, -19.946], [-2.356, 2.156, -19.948], [-5.45, 2.156, -19.949], [-5.436, 5.434, -19.933], [-8.548, 5.433, -19.922], [-0.814, 0.533, -18.322], [-6.99, 0.494, -18.319], [-3.895, 0.531, -18.29], [-0.801, 3.773, -18.282], [-6.996, 3.822, -18.274], [-3.902, 3.781, -18.252], [-2.329, 5.441, -16.764], [-8.53, 2.131, -16.76], [-5.471, 2.152, -16.74], [-2.35, 2.158, -16.659], [-5.454, 5.411, -16.658], [-8.53, 5.399, -16.59], [-9.176, 6.281, -14.057], [-4.792, 6.285, -14.05], [-6.93, 1.838, -14.018], [-2.363, 1.421, -13.848], [-2.334, 3.264, -11.638], [-0.028, 4.918, -11.579], [-6.976, 3.319, -11.566], [-4.646, 4.947, -11.527], [-2.325, 1.675, -9.29], [-6.982, 1.638, -9.302], [-0.031, 0.008, -9.248], [-4.636, 0.068, -9.187], [-4.652, 4.909, -6.962], [-0.003, 4.923, -6.963], [-2.317, 3.292, -6.928], [-6.974, 3.267, -6.948], [-2.32, 1.64, -4.639], [-6.959, 1.64, -4.639], [0.0, 0.0, -4.639], [-4.639, 0.0, -4.639], [0.0, 4.92, -2.32], [-4.639, 4.92, -2.32], [-6.959, 3.28, -2.32], [-2.32, 3.28, -2.32], [-6.959, 1.64, 0.0], [-2.32, 1.64, 0.0], [-4.639, 0.0, 0.0], [0.0, 0.0, 0.0], [-4.639, 4.92, 2.32], [0.0, 4.92, 2.32], [-2.32, 3.28, 2.32], [-6.959, 3.28, 2.32], [-2.32, 1.64, 4.639], [-6.959, 1.64, 4.639], [0.0, 0.0, 4.639], [-4.639, 0.0, 4.639], [-0.0, 4.907, 6.958], [-4.628, 4.923, 6.962], [-6.941, 3.293, 6.928], [-2.323, 3.266, 6.951], [-9.253, 0.068, 9.183], [-4.646, 0.01, 9.249], [-2.321, 1.637, 9.301], [-6.941, 1.674, 9.284], [-9.256, 4.937, 11.512], [-4.637, 4.91, 11.572], [-2.309, 3.308, 11.578], [-6.942, 3.262, 11.637], [-6.956, 1.422, 13.84], [-2.256, 1.816, 14.016], [-0.104, 6.28, 14.031], [-4.527, 6.254, 14.063], [-3.795, 5.398, 16.587], [-0.715, 5.407, 16.645], [-6.895, 2.153, 16.653], [-0.738, 2.146, 16.735], [-3.797, 2.127, 16.746], [-6.868, 5.436, 16.748], [-8.445, 3.778, 18.244], [-2.262, 3.817, 18.268], [-5.345, 3.764, 18.279], [-8.437, 0.523, 18.284], [-2.256, 0.488, 18.313], [-5.357, 0.53, 18.317], [-3.814, 5.427, 19.915], [-0.702, 5.427, 19.923], [-6.901, 2.15, 19.939], [-6.898, 5.425, 19.936], [-0.715, 2.15, 19.94], [-3.795, 2.148, 19.951], [-8.444, 0.505, 21.565], [-5.35, 0.505, 21.57], [-2.257, 0.5, 21.569], [-8.444, 3.792, 21.555], [-5.35, 3.791, 21.559], [-2.257, 3.797, 21.558], [-0.711, 2.148, 23.172], [-6.898, 2.148, 23.169], [-3.804, 2.148, 23.175], [-0.712, 5.428, 23.176], [-6.898, 5.428, 23.178], [-3.804, 5.428, 23.172], [-8.444, 0.511, 24.792], [-5.35, 0.511, 24.79], [-2.257, 0.517, 24.79], [-8.444, 3.786, 24.783], [-5.35, 3.785, 24.778], [-2.257, 3.78, 24.779]]}, "structure_relaxed_in_r2scan": {"lattice_angstrom": [[0.0, 6.561, 0.0], [-9.278, 0.0, 0.0], [-4.548, -3.285, 46.349]], "species": ["In", "In", "In", "In", "In", "In", "Rh", "Rh", "Rh", "Rh", "Rh", "Rh", "In", "In", "In", "In", "In", "In", "Cd", "In", "Te", "Te", "Cd", "Te", "Cd", "Te", "Te", "Te", "Cd", "Cd", "Te", "Te", "Cd", "Cd", "Te", "Te", "Cd", "Cd", "Te", "Te", "Cd", "Cd", "Te", "Te", "Cd", "Cd", "Te", "Te", "Cd", "Cd", "Te", "Te", "Cd", "Cd", "Te", "Te", "Cd", "Cd", "Cd", "Cd", "Te", "Te", "Te", "Te", "Cd", "Cd", "Te", "Te", "In", "Cd", "In", "In", "In", "In", "In", "In", "Rh", "Rh", "Rh", "Rh", "Rh", "Rh", "In", "In", "In", "In", "In", "In", "Rh", "Rh", "Rh", "Rh", "Rh", "Rh", "In", "In", "In", "In", "In", "In", "Rh", "Rh", "Rh", "Rh", "Rh", "Rh"], "cartesian_positions_angstrom": [[-8.519, 2.158, -19.972], [-2.352, 5.428, -19.941], [-2.351, 2.158, -19.948], [-5.455, 2.158, -19.96], [-5.419, 5.428, -19.942], [-8.557, 5.429, -19.93], [-0.81, 0.537, -18.339], [-6.984, 0.477, -18.343], [-3.89, 0.54, -18.311], [-0.798, 3.758, -18.304], [-6.993, 3.849, -18.296], [-3.9, 3.757, -18.279], [-2.323, 5.418, -16.748], [-8.522, 2.135, -16.798], [-5.475, 2.154, -16.776], [-2.344, 2.147, -16.679], [-5.428, 5.423, -16.688], [-8.538, 5.413, -16.611], [-9.151, 6.21, -14.059], [-4.836, 6.281, -14.052], [-6.932, 1.897, -14.018], [-2.368, 1.406, -13.843], [-2.34, 3.255, -11.679], [-0.037, 4.912, -11.538], [-6.978, 3.327, -11.567], [-4.642, 4.941, -11.503], [-2.327, 1.681, -9.28], [-6.982, 1.634, -9.28], [-0.039, 0.013, -9.25], [-4.633, 0.062, -9.202], [-4.651, 4.912, -6.942], [-0.004, 4.922, -6.943], [-2.322, 3.293, -6.95], [-6.972, 3.273, -6.967], [-2.32, 1.64, -4.639], [-6.959, 1.64, -4.639], [0.0, 0.0, -4.639], [-4.639, 0.0, -4.639], [0.0, 4.92, -2.32], [-4.639, 4.92, -2.32], [-6.959, 3.28, -2.32], [-2.32, 3.28, -2.32], [-6.959, 1.64, 0.0], [-2.32, 1.64, 0.0], [-4.639, 0.0, 0.0], [0.0, 0.0, 0.0], [-4.639, 4.92, 2.32], [0.0, 4.92, 2.32], [-2.32, 3.28, 2.32], [-6.959, 3.28, 2.32], [-2.32, 1.64, 4.639], [-6.959, 1.64, 4.639], [0.0, 0.0, 4.639], [-4.639, 0.0, 4.639], [-0.001, 4.908, 6.938], [-4.631, 4.919, 6.941], [-6.948, 3.291, 6.95], [-2.322, 3.271, 6.968], [-9.253, 0.054, 9.2], [-4.656, 0.01, 9.249], [-2.322, 1.628, 9.28], [-6.948, 1.673, 9.277], [-9.256, 4.932, 11.5], [-4.649, 4.902, 11.533], [-2.314, 3.316, 11.572], [-6.952, 3.25, 11.673], [-6.956, 1.403, 13.84], [-2.251, 1.886, 14.021], [-0.146, 6.281, 14.044], [-4.481, 6.185, 14.062], [-3.808, 5.407, 16.61], [-0.7, 5.418, 16.683], [-6.896, 2.143, 16.676], [-0.746, 2.148, 16.775], [-3.793, 2.132, 16.789], [-6.868, 5.412, 16.739], [-8.448, 3.756, 18.275], [-2.265, 3.844, 18.294], [-5.347, 3.75, 18.303], [-8.439, 0.532, 18.308], [-2.257, 0.473, 18.338], [-5.359, 0.534, 18.333], [-3.828, 5.425, 19.927], [-0.691, 5.424, 19.938], [-6.902, 2.152, 19.944], [-6.899, 5.424, 19.937], [-0.724, 2.153, 19.956], [-3.789, 2.152, 19.968], [-8.445, 0.515, 21.554], [-5.352, 0.513, 21.559], [-2.257, 0.496, 21.57], [-8.443, 3.783, 21.559], [-5.356, 3.783, 21.564], [-2.256, 3.801, 21.568], [-0.708, 2.148, 23.173], [-6.899, 2.148, 23.177], [-3.809, 2.148, 23.176], [-0.708, 5.428, 23.174], [-6.899, 5.428, 23.168], [-3.809, 5.429, 23.169], [-8.442, 0.502, 24.787], [-5.355, 0.503, 24.782], [-2.256, 0.521, 24.778], [-8.444, 3.796, 24.793], [-5.352, 3.792, 24.786], [-2.258, 3.776, 24.776]]}}, {"contact_face": "(110)", "contact_strains_percent": [2.4, 2.4], "area_angstrom2": 60.9, "formula": "Cd26In24Rh24Te26", "electron_barrier_eV": -0.02, "hole_barrier_eV": 1.27, "interface_energy_J_per_m2": 0.72, "k_mesh": [4, 4, 1], "largest_force_eV_per_angstrom": 0.033, "relaxation_settled": true, "thickest_mixed_layer_angstrom": 0.0, "contact_atoms": 48, "contact_atoms_over_3.6_angstrom_from_the_semiconductors": 32, "structure_from_the_learned_potential": {"lattice_angstrom": [[4.639, 6.561, 0.0], [-4.639, 6.561, 0.0], [0.323, 3.285, 42.629]], "species": ["In", "In", "In", "In", "Rh", "Rh", "Rh", "Rh", "In", "In", "Rh", "Rh", "Rh", "Rh", "In", "In", "Te", "Te", "Cd", "Cd", "Cd", "Cd", "Te", "Te", "Te", "Te", "Cd", "Cd", "Te", "Te", "Cd", "Cd", "Te", "Te", "Cd", "Cd", "Te", "Te", "Cd", "Cd", "Te", "Te", "Cd", "Cd", "Te", "Te", "Cd", "Cd", "Te", "Te", "Cd", "Cd", "Te", "Te", "Cd", "Cd", "Cd", "Cd", "Te", "Te", "Te", "Te", "Cd", "Cd", "Cd", "Cd", "Te", "Te", "In", "In", "Rh", "Rh", "Rh", "Rh", "In", "In", "Rh", "Rh", "Rh", "Rh", "In", "In", "In", "In", "In", "In", "In", "In", "Rh", "Rh", "Rh", "Rh", "In", "In", "In", "In", "Rh", "Rh", "Rh", "Rh"], "cartesian_positions_angstrom": [[-1.35, 2.069, -17.989], [-1.35, 8.629, -17.989], [-1.361, 5.341, -17.937], [3.278, 5.342, -17.937], [0.968, 10.288, -18.006], [0.968, 3.728, -18.006], [-3.674, 6.964, -18.004], [0.965, 6.964, -18.003], [0.969, 2.067, -15.818], [0.969, 8.628, -15.817], [-1.4, 7.025, -15.728], [3.239, 7.028, -15.728], [-1.386, 10.222, -15.696], [-1.386, 3.66, -15.696], [-3.722, 5.34, -15.7], [0.917, 5.34, -15.699], [-1.134, 8.597, -13.521], [-1.132, 2.038, -13.52], [3.042, 5.396, -13.475], [-1.604, 5.395, -13.473], [1.254, 9.125, -11.773], [1.256, 2.571, -11.771], [0.658, 5.325, -11.744], [0.658, 11.881, -11.739], [-2.257, 8.218, -9.299], [2.381, 8.218, -9.298], [0.087, 6.536, -9.203], [-4.552, 6.539, -9.201], [-0.033, 11.454, -6.94], [-0.033, 4.892, -6.94], [-2.359, 9.825, -6.956], [-2.36, 3.265, -6.955], [-2.32, 8.201, -4.639], [2.32, 8.201, -4.639], [-4.639, 6.561, -4.639], [0.0, 6.561, -4.639], [0.0, 11.481, -2.32], [0.0, 4.92, -2.32], [-2.32, 9.841, -2.32], [-2.32, 3.28, -2.32], [-2.32, 8.201, 0.0], [2.32, 8.201, 0.0], [-4.639, 6.561, 0.0], [0.0, 6.561, 0.0], [0.0, 11.481, 2.32], [0.0, 4.92, 2.32], [-2.32, 9.841, 2.32], [-2.32, 3.28, 2.32], [-2.32, 8.201, 4.639], [2.32, 8.201, 4.639], [-4.639, 6.561, 4.639], [0.0, 6.561, 4.639], [0.024, 11.458, 6.941], [0.023, 4.896, 6.941], [-2.288, 9.831, 6.953], [-2.288, 3.271, 6.952], [-0.088, 6.537, 9.208], [4.55, 6.536, 9.21], [2.251, 8.217, 9.286], [-2.39, 8.214, 9.288], [-0.703, 5.322, 11.737], [-0.7, 11.88, 11.74], [-1.297, 2.567, 11.773], [-1.295, 9.126, 11.774], [1.557, 5.396, 13.475], [-3.081, 5.398, 13.475], [1.089, 2.039, 13.519], [1.09, 8.6, 13.522], [3.669, 5.342, 15.7], [-0.97, 5.342, 15.7], [1.335, 3.662, 15.696], [1.336, 10.229, 15.697], [-3.296, 7.029, 15.727], [1.345, 7.023, 15.728], [-1.02, 8.63, 15.818], [-1.022, 2.07, 15.818], [-1.005, 6.968, 18.005], [-1.009, 10.29, 18.006], [3.633, 6.968, 18.005], [-1.01, 3.729, 18.007], [-3.322, 5.345, 17.938], [1.317, 5.343, 17.938], [1.305, 8.633, 17.989], [1.305, 2.072, 17.99], [-1.015, 5.35, 20.216], [-1.017, 8.629, 20.204], [3.624, 5.349, 20.216], [-1.017, 2.068, 20.204], [-3.335, 6.981, 20.202], [1.304, 3.717, 20.203], [1.304, 6.981, 20.202], [1.304, 10.277, 20.203], [-3.342, 5.349, 22.426], [1.296, 2.07, 22.414], [1.297, 5.35, 22.427], [1.296, 8.631, 22.414], [3.618, 6.998, 22.429], [-1.022, 3.702, 22.43], [-1.022, 6.998, 22.429], [-1.022, 10.262, 22.43]]}, "structure_relaxed_in_r2scan": {"lattice_angstrom": [[4.639, 6.561, 0.0], [-4.639, 6.561, 0.0], [0.339, 3.283, 42.584]], "species": ["In", "In", "In", "In", "Rh", "Rh", "Rh", "Rh", "In", "In", "Rh", "Rh", "Rh", "Rh", "In", "In", "Te", "Te", "Cd", "Cd", "Cd", "Cd", "Te", "Te", "Te", "Te", "Cd", "Cd", "Te", "Te", "Cd", "Cd", "Te", "Te", "Cd", "Cd", "Te", "Te", "Cd", "Cd", "Te", "Te", "Cd", "Cd", "Te", "Te", "Cd", "Cd", "Te", "Te", "Cd", "Cd", "Te", "Te", "Cd", "Cd", "Cd", "Cd", "Te", "Te", "Te", "Te", "Cd", "Cd", "Cd", "Cd", "Te", "Te", "In", "In", "Rh", "Rh", "Rh", "Rh", "In", "In", "Rh", "Rh", "Rh", "Rh", "In", "In", "In", "In", "In", "In", "In", "In", "Rh", "Rh", "Rh", "Rh", "In", "In", "In", "In", "Rh", "Rh", "Rh", "Rh"], "cartesian_positions_angstrom": [[-1.35, 2.07, -17.972], [-1.35, 8.63, -17.972], [-1.36, 5.342, -17.917], [3.28, 5.343, -17.917], [0.968, 10.283, -18.011], [0.968, 3.723, -18.011], [-3.674, 6.972, -18.01], [0.965, 6.972, -18.01], [0.961, 2.069, -15.809], [0.96, 8.63, -15.809], [-1.408, 7.036, -15.746], [3.232, 7.038, -15.746], [-1.394, 10.211, -15.712], [-1.394, 3.65, -15.711], [-3.721, 5.343, -15.718], [0.918, 5.343, -15.718], [-1.15, 8.59, -13.507], [-1.149, 2.03, -13.506], [3.105, 5.386, -13.515], [-1.536, 5.386, -13.515], [1.219, 9.082, -11.786], [1.22, 2.524, -11.785], [0.692, 5.303, -11.721], [0.692, 11.862, -11.72], [-2.241, 8.223, -9.294], [2.398, 8.223, -9.293], [0.098, 6.536, -9.221], [-4.541, 6.536, -9.221], [-0.025, 11.463, -6.935], [-0.025, 4.902, -6.935], [-2.352, 9.827, -6.973], [-2.352, 3.267, -6.973], [-2.32, 8.201, -4.639], [2.32, 8.201, -4.639], [-4.639, 6.561, -4.639], [0.0, 6.561, -4.639], [0.0, 11.481, -2.32], [0.0, 4.92, -2.32], [-2.32, 9.841, -2.32], [-2.32, 3.28, -2.32], [-2.32, 8.201, 0.0], [2.32, 8.201, 0.0], [-4.639, 6.561, 0.0], [0.0, 6.561, 0.0], [0.0, 11.481, 2.32], [0.0, 4.92, 2.32], [-2.32, 9.841, 2.32], [-2.32, 3.28, 2.32], [-2.32, 8.201, 4.639], [2.32, 8.201, 4.639], [-4.639, 6.561, 4.639], [0.0, 6.561, 4.639], [0.017, 11.465, 6.938], [0.017, 4.904, 6.938], [-2.295, 9.829, 6.972], [-2.295, 3.269, 6.971], [-0.108, 6.536, 9.227], [4.531, 6.535, 9.228], [2.23, 8.223, 9.29], [-2.409, 8.222, 9.291], [-0.729, 5.306, 11.724], [-0.729, 11.865, 11.724], [-1.256, 2.526, 11.79], [-1.255, 9.085, 11.79], [1.493, 5.387, 13.522], [-3.146, 5.388, 13.522], [1.112, 2.033, 13.512], [1.112, 8.593, 13.513], [3.679, 5.345, 15.726], [-0.96, 5.345, 15.726], [1.355, 3.65, 15.718], [1.356, 10.214, 15.719], [-3.276, 7.042, 15.753], [1.364, 7.039, 15.753], [-1.001, 8.632, 15.817], [-1.002, 2.071, 15.817], [-1.007, 6.974, 18.019], [-1.009, 10.286, 18.021], [3.632, 6.974, 18.02], [-1.009, 3.725, 18.021], [-3.322, 5.346, 17.925], [1.317, 5.345, 17.925], [1.308, 8.633, 17.981], [1.308, 2.073, 17.982], [-1.008, 5.35, 20.217], [-1.012, 8.63, 20.207], [3.631, 5.35, 20.217], [-1.012, 2.069, 20.207], [-3.329, 6.977, 20.168], [1.311, 3.723, 20.168], [1.31, 6.977, 20.168], [1.311, 10.283, 20.168], [-3.334, 5.349, 22.389], [1.302, 2.07, 22.378], [1.306, 5.35, 22.389], [1.302, 8.631, 22.378], [3.622, 7.003, 22.428], [-1.016, 3.697, 22.428], [-1.017, 7.003, 22.428], [-1.016, 10.258, 22.428]]}}, {"contact_face": "(110)", "contact_strains_percent": [2.4, 2.4], "area_angstrom2": 91.3, "formula": "Cd36In36Rh32Te36", "electron_barrier_eV": 0.13, "hole_barrier_eV": 1.11, "interface_energy_J_per_m2": 0.77, "k_mesh": [4, 2, 1], "largest_force_eV_per_angstrom": 0.038, "relaxation_settled": true, "thickest_mixed_layer_angstrom": 0.0, "contact_atoms": 68, "contact_atoms_over_3.6_angstrom_from_the_semiconductors": 50, "structure_from_the_learned_potential": {"lattice_angstrom": [[4.639, 6.561, 0.0], [-9.278, 6.561, 0.0], [1.568, -4.358, 41.185]], "species": ["In", "In", "In", "In", "In", "Rh", "In", "Rh", "Rh", "Rh", "Rh", "Rh", "Rh", "In", "Rh", "In", "Rh", "In", "In", "In", "In", "Rh", "Te", "Cd", "Cd", "Te", "Te", "Cd", "Te", "Cd", "Cd", "Cd", "Te", "Te", "Te", "Cd", "Te", "Te", "Cd", "Cd", "Te", "Te", "Te", "Cd", "Cd", "Cd", "Te", "Te", "Te", "Cd", "Cd", "Cd", "Te", "Te", "Te", "Cd", "Cd", "Cd", "Te", "Te", "Te", "Cd", "Cd", "Cd", "Te", "Te", "Te", "Cd", "Cd", "Cd", "Te", "Te", "Te", "Cd", "Cd", "Cd", "Te", "Te", "Te", "Cd", "Cd", "Cd", "Te", "Te", "Cd", "Cd", "Te", "Cd", "Cd", "Te", "Te", "Cd", "Cd", "Te", "Rh", "In", "In", "In", "In", "Rh", "In", "Rh", "In", "Rh", "Rh", "Rh", "Rh", "Rh", "Rh", "In", "Rh", "In", "In", "In", "In", "In", "In", "In", "In", "In", "In", "In", "Rh", "Rh", "Rh", "Rh", "Rh", "Rh", "In", "In", "In", "In", "In", "In", "Rh", "Rh", "Rh", "Rh", "Rh", "Rh"], "cartesian_positions_angstrom": [[0.66, 4.906, -18.462], [-2.466, 3.779, -18.402], [-4.025, 8.159, -18.398], [3.783, 5.945, -18.38], [-0.87, 9.265, -18.378], [-1.66, 6.536, -18.482], [-7.132, 7.064, -18.305], [1.458, 7.619, -18.449], [-4.803, 5.443, -18.432], [-3.222, 10.86, -18.418], [-0.114, 2.16, -18.402], [-6.333, 9.777, -18.397], [-0.889, 4.403, -16.277], [-3.157, 5.997, -16.275], [-2.504, 8.865, -16.229], [-0.134, 7.136, -16.258], [2.203, 5.522, -16.211], [-1.603, 1.55, -16.207], [-6.282, 4.804, -16.156], [1.373, 2.866, -16.15], [-4.844, 10.231, -16.107], [-5.488, 7.37, -16.088], [-2.719, 3.519, -14.454], [3.992, 5.981, -14.206], [0.52, 5.261, -14.053], [-7.311, 7.674, -13.968], [-1.857, 8.1, -13.764], [-4.393, 6.713, -13.654], [-4.751, 11.303, -11.686], [-6.932, 9.448, -11.65], [-2.265, 9.93, -11.641], [-2.286, 3.565, -11.587], [-4.677, 5.098, -11.402], [0.226, 4.81, -11.359], [-2.275, 1.697, -9.416], [4.554, 6.429, -9.351], [-2.309, 8.275, -9.292], [-7.031, 8.064, -9.205], [0.032, 6.702, -9.191], [-4.606, 6.647, -9.04], [-4.603, 4.858, -6.888], [-4.685, 11.458, -6.972], [-0.01, 4.945, -6.97], [-2.335, 9.863, -6.929], [-7.008, 9.827, -6.96], [-2.272, 3.225, -6.994], [-2.32, 8.201, -4.639], [-6.959, 8.201, -4.639], [-2.32, 1.64, -4.639], [-4.639, 6.561, -4.639], [-9.278, 6.561, -4.639], [0.0, 6.561, -4.639], [-4.639, 4.92, -2.32], [-4.639, 11.481, -2.32], [0.0, 4.92, -2.32], [-2.32, 9.841, -2.32], [-6.959, 9.841, -2.32], [-2.32, 3.28, -2.32], [-2.32, 8.201, 0.0], [-6.959, 8.201, 0.0], [-2.32, 1.64, 0.0], [-4.639, 6.561, 0.0], [-9.278, 6.561, 0.0], [0.0, 6.561, 0.0], [-4.639, 4.92, 2.32], [-4.639, 11.481, 2.32], [0.0, 4.92, 2.32], [-2.32, 9.841, 2.32], [-6.959, 9.841, 2.32], [-2.32, 3.28, 2.32], [-2.32, 8.201, 4.639], [-6.959, 8.201, 4.639], [-2.32, 1.64, 4.639], [-4.639, 6.561, 4.639], [-9.278, 6.561, 4.639], [0.0, 6.561, 4.639], [-4.597, 4.996, 7.001], [-4.708, 11.386, 6.906], [0.048, 5.001, 7.066], [-2.283, 9.984, 6.791], [-7.037, 9.743, 7.02], [-2.259, 3.407, 6.855], [2.558, 8.104, 9.047], [-2.344, 8.38, 9.104], [0.051, 6.848, 9.257], [-4.584, 6.672, 9.339], [-7.059, 8.054, 9.361], [-4.597, 12.754, 9.361], [-2.048, 9.999, 11.346], [-4.161, 4.838, 11.451], [-4.96, 10.962, 11.66], [-1.784, 2.006, 11.741], [1.679, 2.711, 11.89], [-0.364, 6.818, 12.133], [-3.137, 10.662, 13.779], [-7.134, 6.967, 13.797], [3.721, 6.161, 13.837], [-3.926, 8.089, 13.845], [0.736, 4.847, 13.898], [-0.099, 2.262, 13.899], [-2.432, 3.872, 13.954], [-4.796, 5.592, 13.919], [-0.808, 9.285, 13.963], [1.462, 7.693, 13.968], [-8.625, 6.507, 16.084], [2.23, 5.456, 16.09], [-5.51, 7.598, 16.107], [-2.457, 8.737, 16.128], [-0.842, 4.351, 16.144], [-4.784, 10.359, 15.991], [-3.965, 3.255, 16.178], [1.493, 2.683, 16.064], [-3.169, 5.994, 16.075], [-6.32, 4.889, 16.088], [-0.128, 7.069, 16.093], [-1.639, 1.638, 16.152], [-2.416, 3.804, 18.351], [-7.059, 7.069, 18.306], [-0.9, 9.269, 18.345], [0.69, 4.895, 18.326], [3.754, 5.986, 18.321], [-3.972, 8.174, 18.321], [1.433, 7.637, 18.366], [-3.215, 10.916, 18.329], [-1.655, 6.537, 18.317], [-0.087, 2.145, 18.338], [-6.267, 9.814, 18.284], [-4.747, 5.418, 18.335], [-1.662, 1.62, 20.551], [-6.301, 4.89, 20.553], [-0.124, 7.079, 20.561], [1.47, 2.717, 20.523], [-4.728, 10.362, 20.546], [-3.202, 5.974, 20.554], [2.213, 5.446, 20.567], [-2.421, 8.711, 20.587], [-0.867, 4.331, 20.538], [-8.609, 6.552, 20.518], [-5.504, 7.612, 20.514], [-3.994, 3.265, 20.564]]}, "structure_relaxed_in_r2scan": {"lattice_angstrom": [[4.639, 6.561, 0.0], [-9.278, 6.561, 0.0], [1.569, -4.348, 41.146]], "species": ["In", "In", "In", "In", "In", "Rh", "In", "Rh", "Rh", "Rh", "Rh", "Rh", "Rh", "In", "Rh", "In", "Rh", "In", "In", "In", "In", "Rh", "Te", "Cd", "Cd", "Te", "Te", "Cd", "Te", "Cd", "Cd", "Cd", "Te", "Te", "Te", "Cd", "Te", "Te", "Cd", "Cd", "Te", "Te", "Te", "Cd", "Cd", "Cd", "Te", "Te", "Te", "Cd", "Cd", "Cd", "Te", "Te", "Te", "Cd", "Cd", "Cd", "Te", "Te", "Te", "Cd", "Cd", "Cd", "Te", "Te", "Te", "Cd", "Cd", "Cd", "Te", "Te", "Te", "Cd", "Cd", "Cd", "Te", "Te", "Te", "Cd", "Cd", "Cd", "Te", "Te", "Cd", "Cd", "Te", "Cd", "Cd", "Te", "Te", "Cd", "Cd", "Te", "Rh", "In", "In", "In", "In", "Rh", "In", "Rh", "In", "Rh", "Rh", "Rh", "Rh", "Rh", "Rh", "In", "Rh", "In", "In", "In", "In", "In", "In", "In", "In", "In", "In", "In", "Rh", "Rh", "Rh", "Rh", "Rh", "Rh", "In", "In", "In", "In", "In", "In", "Rh", "Rh", "Rh", "Rh", "Rh", "Rh"], "cartesian_positions_angstrom": [[0.657, 4.896, -18.436], [-2.475, 3.769, -18.378], [-4.026, 8.15, -18.388], [3.795, 5.944, -18.356], [-0.845, 9.265, -18.367], [-1.669, 6.535, -18.503], [-7.15, 7.051, -18.286], [1.465, 7.596, -18.466], [-4.803, 5.441, -18.451], [-3.225, 10.853, -18.44], [-0.12, 2.157, -18.41], [-6.346, 9.775, -18.404], [-0.911, 4.417, -16.289], [-3.16, 5.995, -16.267], [-2.459, 8.812, -16.255], [-0.135, 7.111, -16.276], [2.218, 5.503, -16.223], [-1.623, 1.545, -16.209], [-6.279, 4.787, -16.166], [1.353, 2.868, -16.145], [-4.82, 10.19, -16.131], [-5.488, 7.364, -16.134], [-2.755, 3.476, -14.442], [3.919, 5.961, -14.181], [0.512, 5.238, -14.082], [-7.289, 7.691, -13.959], [-1.801, 8.111, -13.704], [-4.362, 6.824, -13.67], [-4.749, 11.323, -11.656], [-6.905, 9.447, -11.654], [-2.263, 9.967, -11.658], [-2.282, 3.572, -11.615], [-4.668, 5.129, -11.424], [0.236, 4.792, -11.369], [-2.282, 1.706, -9.413], [4.555, 6.446, -9.341], [-2.303, 8.284, -9.296], [-7.024, 8.075, -9.189], [0.029, 6.694, -9.229], [-4.601, 6.643, -9.065], [-4.601, 4.869, -6.887], [-4.678, 11.461, -6.959], [-0.009, 4.956, -6.971], [-2.327, 9.858, -6.95], [-7.007, 9.838, -6.968], [-2.273, 3.232, -7.006], [-2.32, 8.201, -4.639], [-6.959, 8.201, -4.639], [-2.32, 1.64, -4.639], [-4.639, 6.561, -4.639], [-9.278, 6.561, -4.639], [0.0, 6.561, -4.639], [-4.639, 4.92, -2.32], [-4.639, 11.481, -2.32], [0.0, 4.92, -2.32], [-2.32, 9.841, -2.32], [-6.959, 9.841, -2.32], [-2.32, 3.28, -2.32], [-2.32, 8.201, 0.0], [-6.959, 8.201, 0.0], [-2.32, 1.64, 0.0], [-4.639, 6.561, 0.0], [-9.278, 6.561, 0.0], [0.0, 6.561, 0.0], [-4.639, 4.92, 2.32], [-4.639, 11.481, 2.32], [0.0, 4.92, 2.32], [-2.32, 9.841, 2.32], [-6.959, 9.841, 2.32], [-2.32, 3.28, 2.32], [-2.32, 8.201, 4.639], [-6.959, 8.201, 4.639], [-2.32, 1.64, 4.639], [-4.639, 6.561, 4.639], [-9.278, 6.561, 4.639], [0.0, 6.561, 4.639], [-4.593, 5.006, 6.994], [-4.699, 11.39, 6.888], [0.037, 5.007, 7.058], [-2.275, 9.974, 6.816], [-7.039, 9.757, 7.017], [-2.266, 3.394, 6.885], [2.564, 8.092, 9.064], [-2.337, 8.405, 9.131], [0.055, 6.847, 9.28], [-4.582, 6.698, 9.351], [-7.058, 8.07, 9.337], [-4.576, 12.755, 9.356], [-2.024, 10.104, 11.365], [-4.111, 4.839, 11.394], [-4.946, 10.98, 11.654], [-1.794, 1.981, 11.777], [1.624, 2.693, 11.875], [-0.394, 6.772, 12.12], [-3.142, 10.656, 13.83], [-7.107, 6.928, 13.828], [3.704, 6.167, 13.835], [-3.93, 8.081, 13.861], [0.704, 4.848, 13.909], [-0.075, 2.241, 13.92], [-2.437, 3.843, 13.98], [-4.751, 5.539, 13.944], [-0.816, 9.282, 13.963], [1.436, 7.702, 13.987], [-8.64, 6.51, 16.093], [2.224, 5.452, 16.11], [-5.512, 7.593, 16.125], [-2.454, 8.74, 16.158], [-0.84, 4.336, 16.161], [-4.798, 10.351, 15.984], [-3.976, 3.258, 16.206], [1.506, 2.688, 16.048], [-3.146, 6.0, 16.066], [-6.322, 4.882, 16.081], [-0.14, 7.067, 16.081], [-1.644, 1.632, 16.134], [-2.414, 3.806, 18.348], [-7.06, 7.067, 18.296], [-0.904, 9.272, 18.343], [0.689, 4.896, 18.323], [3.753, 5.988, 18.312], [-3.976, 8.169, 18.317], [1.43, 7.641, 18.346], [-3.23, 10.926, 18.307], [-1.654, 6.537, 18.305], [-0.082, 2.143, 18.317], [-6.274, 9.813, 18.278], [-4.74, 5.419, 18.312], [-1.665, 1.626, 20.52], [-6.303, 4.893, 20.524], [-0.121, 7.083, 20.531], [1.471, 2.716, 20.499], [-4.724, 10.363, 20.521], [-3.205, 5.973, 20.53], [2.225, 5.452, 20.547], [-2.425, 8.71, 20.562], [-0.86, 4.339, 20.525], [-8.614, 6.551, 20.508], [-5.503, 7.607, 20.502], [-4.012, 3.272, 20.556]]}}], "notes_on_the_results": {"notes": ["at electron barriers under 0.12 eV the Fermi level is inside r²SCAN's own conduction band, whose electrons may hold the barrier up", "the search could add or remove atoms at the chemical potentials given, as if from a reservoir, and the interface energy includes what that gained; had the two crystals been their only source, with pure elements left over, the same cells would give 1.06 J/m², or less if those elements reacted in turn", "the calculated gap is 0.2 to 0.4 eV narrower than the measured one"]}, "run_times": ["structure search with the learned potential PET-MAD, 3 runs (100 to 140 atoms): 484 to 773 s each on 16 vCPUs (AMD EPYC).", "r²SCAN relaxation in our DFT code, 3 runs (100 to 140 atoms): 101 to 221 s each on 16 vCPUs (AMD EPYC).", "r²SCAN single point in our DFT code (106 atoms): 895 s on 16 vCPUs (AMD EPYC).", "r²SCAN single point in our DFT code (100 atoms): 216 s on 16 vCPUs (AMD EPYC).", "r²SCAN single point in our DFT code (140 atoms): 194 s on 60 vCPUs (Intel Xeon)."]}